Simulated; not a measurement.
{"film": "amorphous In₂O₃", "defect": "one H in an oxygen vacancy", "method": "Plane-wave PAW DFT in VASP 6.6.1, with the potentials In_d, Ga_d_GW, Zn, O and H, at 450 eV, in a periodic amorphous cell of about 72 metal atoms, made self-consistent at the one k-point (¼, ¼, ¼). Each run begins with a rough one in PBEsol, which in a charged cell gives a BRMIX warning, as it starts from neutral atoms. Every run is a single point at a structure that r²SCAN relaxed in our DFT code, in a cell that a learned potential had quenched. A defect's structure is a minimum from a search about one site. It needn't be the lowest there, nor its charge the stable one. The cell has one defect for about 100 O, and a uniform background cancels any charge. Its O are matched to the perfect film's by the least movement, which also names any vacant site, and a distance from the defect is from the nearest of that site and its H. r²SCAN and LAK are meta-GGAs, and HSE06 is a screened hybrid. A shift is a core electron's binding energy, as XPS sees it, less its element's mean in the perfect cell. An initial-state shift has no hole, and is that of the depth of r²SCAN's 1s level, for the metals too. A shift with the hole comes from the cost in total energy of taking an electron from one atom's O 1s, In 3d, Ga 2p or Zn 2p shell and out of the cell, while the valence electrons relax, without spin, and the atoms and the other core electrons are held. That cost less the 1s level's depth is set against its mean over eight O, or two atoms of that metal, drawn at random from the perfect cell, and the difference is added to the initial-state shift. A defect's cell is aligned with the perfect one on the levels of the half of the atoms that lie furthest from the defect. The atoms described are any hydroxyl's O, the nearest metal to any H on metal and, where electrons are trapped, the nearby metal or pair of metals whose spheres gain most s electrons in r²SCAN. Beside an H, those must also match the metals that hold the electrons in our DFT code. If that leaves no O or no metal, the most changed one is added, which is that within 4 Å whose 1s level the defect moves most, up or down. In, Ga and Zn count as bonded to O within 2.65, 2.35 and 2.5 Å, and to H within 2.45, 2.2 and 2.25, and H to O within 1.3.", "film's_making": "The film is modelled by 7 cubic, periodic and stoichiometric cells of 180 atoms, with no surface and no hydrogen of their own. A learned potential cooled each from a melt, at 30 K/ps from 1,900 to 700 K, at no pressure. Most compositions were cooled more slowly, but those like this one then tend to crystallise. 5 more of this film's cells were dropped for beginning to crystallise. r²SCAN relaxed the cells to zero pressure, though a cube keeps a shear stress of about 1 GPa, and aged them: it put a vacancy (neutral, and +2) or a proton at each O, or a hydride beside each metal atom, relaxed, undid that and relaxed again, and kept any form that was over 0.04 eV lower with no O–O or metal–metal bond. A wider search can still find lower ones. A sputtered or ALD film isn't made so, and its structure may differ.", "known_errors": "An initial-state shift can have the wrong sign beside a defect: in our first 450 or so defects, r²SCAN's hole added 0.4 to 1.0 eV at a hydroxyl, and took 0.3 to 1.0 eV from a metal with trapped electrons, 0.2 ± 0.1 from a hydride's metal and 0.1 ± 0.2 from an O beside a vacancy. Beside a charged defect that was alone, with no free carriers, the shifts would be roughly 0.2 eV higher for each positive charge and lower for each negative one, which can be 100% of them, and that isn't added. The few drawn atoms leave the zero of the shifts with a hole unsure by about 0.04 eV, or 8% of a shift of 0.5 eV. In five defects' cells, a cutoff of 600 eV or four k-points moved r²SCAN's shifts by at most 0.01 eV, or 2% of their mean size. Between gases, such shifts were within about 5% of those of PySCF with all electrons, though each metal had only two or three gases. No larger cell was tried, and no second code has repeated a film.", "lab_check": "Against hydroxyls' measured O 1s shifts in eight crystalline hydroxides and oxyhydroxides, r²SCAN's were 14% (0.16 eV) off on average, mostly too small, which passes our bar of 25%. LAK's and HSE06's were 12% off. In amorphous InGaZnO₄, ZnGa₂O₄ and ZnAl₂O₄, seven separations of O 1s from a metal's line, less the same in that metal's own oxide, were 92% (0.23 eV) off in r²SCAN, which misses that bar, though the sources themselves scatter by 0.1 to 0.3 eV. The shifts of metal–metal bonds in GaSe and InSe had the right sign and were 33% too small, but are too few for a test. No shift at a vacancy or a hydride was checked.", "series": "XPS shifts: single H atoms in oxygen vacancies in amorphous In₂O₃", "cell": {"name": "cell 6, site 162", "atoms_with_no_defect": "In72 O108", "side_Å": 13.45, "film's_density_g/cm³": 6.77}, "charge": "−1", "hydrogen_is": "H on metal", "metals_about_the_vacant_site_in_the_perfect_film": "In4", "atoms_within_4_Å_of_the_defect_or_described_below,_by_their_numbers_in_this_cell,_xyz_in_Å": "the vacant site: -0.95 -2.34 0.62; H 179: 0.00 0.00 0.00; In 53: 0.25 -2.93 -0.58; In 6: -0.40 1.13 -1.43; In 18: -2.45 -2.14 -0.84; In 17: -2.20 -3.82 1.89; In 55: 2.50 0.07 -0.32; O 136: 1.72 1.12 1.48; In 40: 0.97 -0.78 2.30; O 157: 1.83 -1.83 0.53; O 160: 1.57 0.80 -2.03; O 80: -1.76 2.05 0.04; O 124: -1.91 -0.39 -1.98; O 90: -3.16 -0.42 0.47; O 100: -0.39 -4.76 2.18; O 112: -2.87 -2.17 2.92; O 105: -3.36 -4.09 0.14; In 28: -2.11 1.12 1.91; O 162: -0.81 0.00 2.96; O 122: 0.28 -2.29 3.61; O 151: -1.59 -3.28 -2.52; O 132: 0.81 -2.17 -2.48; O 147: 0.28 3.20 -1.71; In 24: 0.86 2.93 2.00; O 120: 0.98 -4.77 -1.41; In 26: -3.40 1.12 -1.03; In 50: -1.49 -1.39 4.41", "about_this_form": ["A wider search in r²SCAN has since found a lower form at this site and charge.", "In r²SCAN this form's highest filled level lies over the conduction edge or within 0.3 eV of it, so in a larger cell the band may take its electrons.", "Its H is bonded as at charge +1, and metals nearby trap the two further electrons. Except in Ga-rich films with no In, such forms nearly always lie over their site's form at +1 in HSE06, even with the Fermi level at the conduction edge."], "atoms": [{"line": "O 1s of atom 100", "is": "the most changed O within 4 Å", "neighbours_(and_how_many_O_each_metal_has)": "In at 2.06 Å (4 O), In at 2.09 Å (5 O), In at 2.10 Å (6 O)", "from_the_defect_Å": 2.94, "in_the_perfect_film": "In at 2.05 Å (5 O), In at 2.07 Å (5 O), In at 2.09 Å (6 O)", "moved_from_there_Å": 0.14, "initial-state_shift_in_r²SCAN_eV": -0.05, "of_which_the_change_from_the_perfect_film_eV": 0.44, "shift_with_the_hole_eV": {"r²SCAN": -0.13, "LAK": -0.15, "HSE06": -0.14}}, {"line": "In 3d of atom 6", "is": "the nearest metal to an H on metal", "neighbours": "O at 2.09, 2.19, 2.21, 2.22 and 2.29 Å; H at 1.87 Å; nearest metal In at 3.02 Å", "from_the_defect_Å": 1.87, "in_the_perfect_film": "O at 2.03, 2.09, 2.15, 2.19, 2.34 and 2.41 Å; nearest metal In at 3.01 Å", "moved_from_there_Å": 0.23, "initial-state_shift_in_r²SCAN_eV": -0.07, "of_which_the_change_from_the_perfect_film_eV": 0.0, "shift_with_the_hole_eV": {"r²SCAN": -0.25, "LAK": -0.27, "HSE06": -0.28}}, {"line": "In 3d of atom 53", "is": "a metal with a share of the trapped electrons", "neighbours": "O at 2.12, 2.15 and 2.22 Å; nearest metal In at 2.82 Å", "from_the_defect_Å": 1.8, "in_the_perfect_film": "O at 2.06, 2.06, 2.06, 2.21 and 2.36 Å; nearest metal In at 3.10 Å", "moved_from_there_Å": 0.29, "s_electrons_gained_in_r²SCAN": 0.14, "initial-state_shift_in_r²SCAN_eV": 0.48, "of_which_the_change_from_the_perfect_film_eV": 0.13, "shift_with_the_hole_eV": {"r²SCAN": -0.22, "LAK": -0.23, "HSE06": -0.24}}, {"line": "In 3d of atom 18", "is": "a metal with a share of the trapped electrons", "neighbours": "O at 2.15, 2.20, 2.20, 2.27 and 2.37 Å; nearest metal In at 2.82 Å", "from_the_defect_Å": 2.1, "in_the_perfect_film": "O at 2.13, 2.16, 2.16, 2.19, 2.19 and 2.32 Å; nearest metal In at 3.10 Å", "moved_from_there_Å": 0.25, "s_electrons_gained_in_r²SCAN": 0.06, "initial-state_shift_in_r²SCAN_eV": 0.42, "of_which_the_change_from_the_perfect_film_eV": 0.34, "shift_with_the_hole_eV": {"r²SCAN": -0.1, "LAK": -0.13, "HSE06": -0.14}}], "other_atoms_within_4_Å": {"columns": "the atom (and its neighbours), its distance from the defect in Å, its initial-state shift in r²SCAN, and the change in that from the perfect film, in eV", "rows": ["In 17 (4 O, was 5 O) 2.31 0.24 0.37", "In 55 (5 O) 2.52 0.41 0.13", "O 136 (In3, was In4) 2.53 -0.03 -0.40", "In 40 (5 O, was 6 O) 2.62 -0.25 -0.22", "O 157 (In4) 2.64 0.69 -0.05", "O 160 (In3) 2.69 -0.20 0.11", "O 80 (In4) 2.70 0.39 -0.11", "O 124 (In4) 2.78 -0.06 -0.25", "O 90 (In4) 2.93 0.26 -0.03", "O 112 (In4) 3.00 -0.21 0.13", "O 105 (In4) 3.02 0.48 0.02", "In 28 (5 O) 3.06 0.18 -0.05", "O 162 (In3) 3.07 -0.50 0.19", "O 122 (In3) 3.23 -0.69 -0.05", "O 151 (In3, was In4) 3.34 -0.54 -0.29", "O 132 (In4) 3.39 -0.40 -0.24", "O 147 (In4, was In3) 3.64 -0.25 0.16", "In 24 (4 O) 3.65 0.29 -0.05", "O 120 (In4) 3.72 0.34 -0.15", "In 26 (6 O) 3.72 0.24 0.08", "In 50 (6 O) 3.95 -0.49 0.08"]}, "initial-state_shifts_in_r²SCAN_of_the_cell's_107_O": {"mean_change_from_the_perfect_film_of_the_15_within_4_Å_eV": -0.03, "greatest_eV": {"here": 0.69, "at_the_same_sites_in_the_perfect_film": 0.74}, "number_over_+0.8_eV": {"here": 0, "at_the_same_sites_in_the_perfect_film": 0}}, "rough_addition_to_the_shifts_beside_the_defect_if_it_were_alone,_with_no_background_or_free_carriers,_as_a_point_charge_in_the_film's_calculated_static_permittivity_eV": -0.16, "mean_seconds_for_one_hole_on_16_vCPUs,_with_the_last_two_starting_from_r²SCAN's_orbitals": {"the start in PBEsol": 214, "r²SCAN": 324, "LAK": 482, "HSE06": 2153}, "run_times": ["r²SCAN ground state, with core levels and field gradients, in VASP, 2 runs (180 atoms): 501 to 550 s each on 16 vCPUs (AMD EPYC).", "single points with a core hole in r²SCAN, then LAK, then HSE06, in VASP, 4 runs (180 atoms): 2,243 to 3,849 s each on 16 vCPUs (AMD EPYC, Intel Xeon).", "LAK ground state, with core levels and field gradients, in VASP (180 atoms): 980 s on 16 vCPUs (AMD EPYC).", "HSE06 ground state, with core levels and field gradients, in VASP (180 atoms): 2,222 s on 16 vCPUs (Intel Xeon)."]}